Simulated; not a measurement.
{"formula": "K5CuO2S", "space_group": "P4/mmm", "property": "orbital make-up of the electronic states", "method": {"name": "r²SCAN+rVV10, with Löwdin's projections of the states", "program": "our DFT code", "known_error": "In our tests on 61 crystals, our DFT code and VASP agreed within 0.05 eV on a centre and 1 point on a share nine times in ten, but another choice of orbitals often changes a share by 10 to 60% of itself, and typically moves a centre by 0.1 eV, or by 0.3 for an early metal's d and 0.7 for a metal's p."}, "notes": ["Our DFT code projects the states on free atoms' orbitals, made orthogonal by Löwdin's method, and our own script averages over energy, so counts and shares are approximate.", "A shell's centre is the mean energy of the middle 80% of its filled states, over all its element's atoms, and its marks are the means around their 10% and 90% points. Its count includes its share of the bonds, so a formally empty shell has one too.", "What a shell has below the lowest energy that is counted, as in the 2s bands of N, O and F, is left out, so its count can be short.", "Energies are from the valence-band top, and states are counted down to −12 eV, or −17 for K 3p. A shell may have gaps between its marks, so its centre is a mean and needn't be a level. Weight in a distant band can pull a mark far out, and the centre too.", "The shares of the highest filled and the lowest empty state are means over any states that are degenerate with them. Those within 0.3 eV can differ, since a flatter band nearby can outweigh that state.", "The remaining notes are on the crystal's structure and ground state.", "r²SCAN binds monovalent Cu in oxides too weakly against divalent Cu and the metal, by about 0.1 eV for each Cu atom in our test against measurement. So it makes Cu₂O unstable against CuO and Cu, though the real one is stable.", "r²SCAN+rVV10 puts Cu's and Ag's filled d levels too high, so such a compound's gap is typically 0.6 to 1.1 eV too narrow, and can close."], "caution": "Some of these results are doubtful; see the notes after them.", "values": {"filled_shells": {"K 3p": {"electrons_per_atom": 5.9, "centre_eV": -14.11, "lower_mark_eV": -14.6, "upper_mark_eV": -13.7}, "Cu 3d": {"electrons_per_atom": 9.5, "centre_eV": -1.81, "lower_mark_eV": -3.5, "upper_mark_eV": -0.2}, "O 2p": {"electrons_per_atom": 5.3, "centre_eV": -2.28, "lower_mark_eV": -4.0, "upper_mark_eV": -0.2}, "S 3p": {"electrons_per_atom": 5.4, "centre_eV": -1.53, "lower_mark_eV": -1.8, "upper_mark_eV": -1.4}}, "shares_within_0.3_eV_of_the_valence_band_top_percent": {"O 2p": 50, "Cu 3d": 45, "the rest": 4}, "shares_within_0.3_eV_of_the_conduction_band_bottom_percent": {"O 2p": 9, "Cu 3d": 5, "S 3p": 2, "the rest": 83}, "shares_of_the_highest_filled_state_percent": {"O 2p": 56, "Cu 3d": 41, "the rest": 3}, "shares_of_the_lowest_empty_state_percent": {"O 2p": 10, "the rest": 90}}, "structure": {"cell": {"a": 5.177, "c": 8.696}, "sites": [["K", "1a", 0, 0, 0], ["K", "4i", 0, 0.5, 0.2497], ["Cu", "1b", 0, 0, 0.5], ["O", "2g", 0, 0, 0.2954], ["S", "1c", 0.5, 0.5, 0]], "relaxed_in": "r²SCAN+rVV10", "starting_structure": "a calculated one, made by putting other elements into a structure from the Materials Project or the Crystallography Open Database and relaxing it with the learned potential PET-OMat"}, "ground_state": {"method": "r²SCAN+rVV10", "program": "our DFT code", "energy_above_hull_meV_per_atom": 4, "magnetic_order": "none"}, "notes_on_the_results": {"notes": ["The highest energy at which K 3p holds most of the states is −13.59 eV, and the next band begins 2.35 eV above that.", "The rest of the states lies in shells that aren't named, such as most elements' outer s, or in no orbital, as between the atoms. At the conduction-band bottom it is so large that the named shells are a poor description. Most metals' empty p shells aren't projected on, so their neighbours' counts and shares take in part of that weight."]}, "run_times": {"this_property": ["Our DFT code, r²SCAN+rVV10 single point with density of states (9 atoms, 75 k-points, 847-point k-mesh for the density of states): 15 s on 16 vCPUs (Intel Xeon)."]}}